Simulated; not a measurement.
{"formula": "Ti6CoNi", "space_group": "I4/mmm", "property": "magnetic moments under pressure", "method": {"name": "r²SCAN, from cells of slightly less and more volume with the shape and atoms relaxed, at 0 K", "program": "dft", "known_error": "In our tests of r²SCAN on three strongly magnetic metals, the net moment's fall with pressure was within 12% of the measured one in two of them, but three times too small in YFe₂, and in 29 crystals whose d ln m/d ln V was 1 or more, another meta-GGA found no magnetic order in half, and typically differed by a factor of two in the rest."}, "notes": ["The remaining notes are on the crystal's structure and ground state.", "r²SCAN puts the magnetic metals Cr, Fe and Co too low in energy beside many of their compounds, so one that has been made can seem unstable, most of all where that element is among its competing phases.", "r²SCAN can give a metal moments that are too large, or that the real one lacks, and can choose the wrong order."], "structure": {"cell": {"a": 4.211, "c": 13.707}, "sites": [["Ti", "4e", 0, 0, 0.2495], ["Ti", "8g", 0, 0.5, 0.1106], ["Co", "2a", 0, 0, 0], ["Ni", "2b", 0, 0, 0.5]], "relaxed_in": "r²SCAN", "starting_structure": "a calculated one from the Alexandria database"}, "values": {"log_moment_slope_with_log_volume": 5.63, "hydrostatic_bulk_modulus_GPa": 125}, "ground_state": {"method": "r²SCAN", "program": "dft", "energy_above_hull_meV_per_atom": 42, "magnetic_order": "antiferromagnetic"}, "notes_on_the_results": {"notes": ["With 2% less and more volume (steps of 0.02 in ln V), and the shape and atoms relaxed, in the same magnetic order, the pressure changes by +2.63 and −2.36 GPa, which is a bulk modulus of 125 GPa. Each 1% of volume changes a by 0.22% and c by 0.55%.", "The integral of the spin density's size, which is 0.34 μB per atom, changes by −9.09% when squeezed and by +13.42% when stretched, so d ln m/d ln V is 5.63."]}, "run_times": {"this_property": ["r²SCAN relaxation in a fixed cell, 7 runs (16 atoms, 392 k-points, spin-polarised): from 20 s (1 step) to 44 s (3 steps) on 16 vCPUs (AMD EPYC), summing to 3.8 min."]}}